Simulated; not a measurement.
{"formula": "BaZnF4", "space_group": "Cmc2_1", "property": "Seebeck coefficient against doping and temperature", "of": {"carriers": "holes"}, "method": {"name": "Boltzmann equation at a constant relaxation time, on r²SCAN's bands with spin–orbit coupling", "program": "The DFT code and BoltzTraP2 26.3.1"}, "notes": ["BoltzTraP2 interpolated the bands from 208 k-points that symmetry leaves distinct, and misses further points near the edges by about 1 meV.", "Each mass is that of one parabolic band with as many holes and the same conductivity or Seebeck coefficient.", "While one sign of carrier conducts, the coefficient depends on how the relaxation time changes with energy, and not on its length. The second set of values has scattering in proportion to the density of states, which in doped crystals missed measurements by more, nearly always falling short, and sometimes had the wrong sign.", "Doping only moves the Fermi level in the static crystal's bands, which is crude at 10²¹ per cm³. Phonon drag and polarons are left out, and whether the crystal can be so doped or so heated isn't calculated.", "The remaining notes are on the crystal's structure and ground state.", "The gap of a halide in r²SCAN is typically 25 to 35% too narrow, by our tests."], "caution": "Some of these results are doubtful; see the notes after them.", "structure": {"cell": {"a": 4.212, "b": 14.497, "c": 5.823}, "sites": [["Ba", "4a", 0, 0.1463, 0], ["Zn", "4a", 0, 0.4122, 0.0375], ["F", "4a", 0, 0.0777, 0.5483], ["F", "4a", 0, 0.3012, 0.2394], ["F", "4a", 0, 0.3312, 0.767], ["F", "4a", 0, 0.4718, 0.3615]], "relaxed_in": "r²SCAN", "starting_structure": "a measured one from the Crystallography Open Database"}, "values": {"net_doping_per_cm3": [1e+18, 1e+19, 1e+20, 1e+21], "seebeck_coefficient_microvolt_per_K": {"300 K": [822, 624, 426, 227], "600 K": [858, 659, 460, 260], "900 K": [871, 673, 474, 273]}, "seebeck_coefficient_with_scattering_by_density_of_states_microvolt_per_K": {"300 K": [834, 636, 439, 252], "600 K": [900, 702, 504, 304], "900 K": [913, 715, 516, 315]}, "seebeck_coefficient_by_axis_microvolt_per_K": {"a": {"300 K": [864, 665, 466, 258], "600 K": [874, 676, 477, 274], "900 K": [881, 683, 484, 282]}, "b": {"300 K": [749, 550, 352, 151], "600 K": [781, 583, 384, 180], "900 K": [796, 598, 399, 195]}, "c": {"300 K": [792, 593, 395, 200], "600 K": [840, 642, 444, 244], "900 K": [859, 661, 462, 262]}}, "conductivity_over_relaxation_time_1e18_per_ohm_m_s": {"300 K": [0.0059, 0.059, 0.59, 5.9], "600 K": [0.0057, 0.057, 0.57, 5.7], "900 K": [0.0055, 0.055, 0.55, 5.5]}, "conductivity_over_relaxation_time_by_axis_1e18_per_ohm_m_s": {"a": {"300 K": [0.0084, 0.084, 0.85, 9.3], "600 K": [0.01, 0.1, 1.0, 10], "900 K": [0.01, 0.1, 1.0, 10]}, "b": {"300 K": [0.0015, 0.015, 0.15, 1.2], "600 K": [0.0008, 0.0079, 0.078, 0.7], "900 K": [0.00053, 0.0053, 0.053, 0.48]}, "c": {"300 K": [0.0078, 0.078, 0.77, 7.2], "600 K": [0.0063, 0.063, 0.62, 6.1], "900 K": [0.0056, 0.056, 0.56, 5.5]}}, "fermi_level_below_the_valence_band_top_eV": {"300 K": [-0.19, -0.13, -0.07, 0.0], "600 K": [-0.42, -0.3, -0.18, -0.05], "900 K": [-0.65, -0.47, -0.29, -0.11]}, "conductivity_mass_in_electron_masses": {"300 K": [4.8, 4.8, 4.8, 4.8], "600 K": [4.9, 4.9, 4.9, 4.9], "900 K": [5.1, 5.1, 5.1, 5.1]}, "seebeck_mass_in_electron_masses": {"300 K": [13, 13, 13, 12], "600 K": [8.4, 8.4, 8.3, 7.9], "900 K": [6.2, 6.2, 6.2, 5.9]}, "highest_power_factor_over_relaxation_time_1e10_W_per_m_K2_s": {"300 K": 30, "600 K": 39, "900 K": 41}, "doping_at_that_power_factor_per_cm3": {"300 K": 1e+21, "600 K": 1e+21, "900 K": 1e+21}, "seebeck_coefficient_at_that_power_factor_microvolt_per_K": {"300 K": 227, "600 K": 260, "900 K": 273}, "gap_of_these_bands_eV": 5.43}, "ground_state": {"method": "r²SCAN", "program": "dft", "energy_above_hull_meV_per_atom": 2, "magnetic_order": "none"}, "notes_on_the_results": {"notes": ["The bands have a gap of 5.43 eV, against a gap of 5.44 eV without spin–orbit coupling.", "Within 0.3 eV of their top, the valence bands have maxima at Γ (one valley) and at the zone-boundary point k = (0.5, 0.5, 0.5) (one valley, 0.04 eV lower). Here k is in the reciprocal axes of the conventional cell. Valleys with a barrier of under 15 meV between them count as one.", "The values without an axis are for grains of all orientations side by side. It can conduct under 5% as well along b as it does at best, so the coefficient there is of little use.", "The highest power factor is sought among the dopings of 10¹⁷ to 10²¹ per cm³ that give the coefficient the carriers' own sign, and leave the Fermi level within 0.5 eV of the gap. At 300, 600 and 900 K it is still rising at one of those limits."], "on_the_method": {"known_error": "In our only tests with gaps over 1 eV in r²SCAN, on three oxides and TiCoSb, whose gaps reach 2.2 eV, it fell short of all 14 measured coefficients, typically by a third."}}, "run_times": {"this_property": ["r²SCAN+SOC single point with band energies, 3 runs (12 atoms, 48 k-points): from 15 s (bands at 27 k-points) to 38 s (bands at 163 k-points) on 16 vCPUs (AMD EPYC), summing to 74 s.", "BoltzTraP2, band interpolation and Boltzmann transport (12 atoms, 10 bands, 208 irreducible k-points): 7 s on 4 vCPUs (AMD EPYC).", "BoltzTraP2, band interpolation and search for valleys (12 atoms, 10 bands, 208 irreducible k-points): 4 s on 4 vCPUs (AMD EPYC).", "Together these used 20 vCPU-minutes."]}}